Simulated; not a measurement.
{"formula": "AlSiSe3", "space_group": "P-31m", "property": "relaxed structure and formation energy", "method": {"name": "r²SCAN+rVV10", "program": "dft", "known_error": "On layered crystals in our tests, it missed measured formation enthalpies by 0.08 eV per atom and volumes by 1.9% on average. Its competing phases and elements may have used any of our builds. Put on one zero, their energies agreed within 0.13 meV per atom in nine of ten, but about one magnetic run in fifty ended in another state."}, "notes": ["A learned potential took the relaxation's first steps, and DFT finished it. No distortion of lower symmetry was looked for, except any that an order of spins or orbitals brings, so the crystal may be unstable against one.", "The hull is built from a list of measured and predicted phases of these elements, in the same method. Most of those were relaxed by a learned potential and then loosely by DFT, which in a few left the potential's cell as it was.", "The formation energy is relative to fcc Al, diamond Si and trigonal Se.", "Our list of phases has no other structure of this formula, so none was compared.", "The gap in r²SCAN+rVV10 is typically 20 to 30% too narrow, by our tests."], "values": {"formation_energy_eV_per_atom": -0.724, "energy_above_hull_meV_per_atom": 1, "cohesive_energy_eV_per_atom": 4.06, "band_gap_eV": 2.11, "gap_is_direct": false, "least_direct_gap_eV": 2.57, "density_g_per_cm3": 4.25, "volume_Å3_per_atom": 22.8, "magnetic_order": "none", "dimensions_of_bonding": 2, "is_polar": false, "nearest_neighbours_Å": {"Si–Si": 2.23, "Si–Se": 2.28, "Al–Se": 2.61}, "neighbours": {"Al": "6 Se at 2.61 Å [AlSe₆ octahedron, angles 85 to 99°]", "Si": "1 Si at 2.23 Å and 3 Se at 2.28 Å [SiSe₃, with angles of 115°]", "Se": "1 Si at 2.28 Å and 2 Al at 2.61 Å"}, "shortest_distances_of_other_pairs_Å": {"Al–Al": 3.62, "Al–Si": 3.79}, "lowest_mixture_of_other_formulas": [{"formula": "Al2Se3", "space_group": "Pnma", "share_of_atoms": 0.5, "formation_energy_eV_per_atom": -0.996, "structure_is_by_analogy": true}, {"formula": "SiSe2", "space_group": "P2_1/c", "share_of_atoms": 0.45, "formation_energy_eV_per_atom": -0.504, "structure_is_by_analogy": true}, {"formula": "Si", "share_of_atoms": 0.05}], "energy_above_that_mixture_meV_per_atom": 1}, "structure": {"cell": {"a": 6.278, "c": 6.681}, "sites": [["Al", "2c", "1/3", "2/3", 0], ["Si", "2e", 0, 0, 0.1672], ["Se", "6k", 0.3541, 0, 0.2447]], "relaxed_in": "r²SCAN+rVV10", "before_relaxation": {"source": "a calculated one, made by putting other elements into a structure from the Materials Project or the Crystallography Open Database and relaxing it with the learned potential PET-OMat", "space_group": "P-31m", "cell": {"a": 6.333, "c": 7.392}, "sites": [["Al", "2c", "1/3", "2/3", 0], ["Si", "2e", 0, 0, 0.1519], ["Se", "6k", 0.3547, 0, 0.2234]]}}, "notes_on_the_results": {"notes": ["Through its 6 Se, Al shares edges with 3 Al, and corners with 6 Si. Through its 3 Se, Si shares corners with 6 Al.", "The strongest bonds, judged by their lengths, form layers, and the shortest contact between those is Se–Se at 3.87 Å.", "The Al₂Se₃ in the mixture lies 5 meV per atom below a measured form, which is in space group Cc (COD 2310488).", "The SiSe₂ in the mixture lies 15 meV per atom below a measured form, which is in space group Ibam (COD 2107125).", "The relaxed crystal is itself among the listed phases, one built by analogy with a form of AlSiTe₃.", "No moments survive from a start with parallel spins.", "The band gap is indirect, from a point near k = (0.31, 0.17, 0.12) to Γ. The least direct gap lies at Γ. Here k is in the reciprocal axes of the conventional cell."]}, "run_times": {"relaxation_and_ground_state": ["r²SCAN+rVV10 single point (10 atoms, 4×4×4 k-mesh, spin-polarised): 8 s on 4 vCPUs (AMD EPYC 9R45).", "r²SCAN+rVV10 relaxation, 2 runs (10 atoms): 15 s (4×4×4 k-mesh, 7 steps) and 19 s (192 k-points, 2 steps) on 4 vCPUs (Intel Xeon 6975P-C).", "r²SCAN+rVV10 single point with band energies, 3 runs (10 atoms, 4×4×4 k-mesh): from 7 s (bands at 12 k-points) to 19 s (bands at 36 k-points) on 4 vCPUs, summing to 34 s.", "Together these used 5.1 vCPU-minutes."]}}